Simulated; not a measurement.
{"formula": "Sc2InAl5", "space_group": "Amm2", "property": "electric field gradients and quadrupole couplings", "method": {"name": "r²SCAN", "program": "dft", "known_error": "In our tests on 74 crystals, 83 quadrupole couplings of various elements lay typically 10% from the measured ones, and within 25% four times in five, though small ones can be far off."}, "notes": ["The gradients are for atoms at rest. Vzz is the tensor's principal value of largest size. A coupling is the size of eQVzz/h, for the isotope's tabulated quadrupole moment Q (Stone, IAEA, INDC(NDS)-0833, 2021). A site's number counts its element's sites in the structure's order.", "Spin–orbit coupling is left out, which can move the gradients at and beside In. In our tests it moved some heavy elements' by next to nothing, and Bi's in Bi₂Se₃ by over half."], "caution": "Some of these results are doubtful; see the notes after them.", "structure": {"cell": {"a": 4.728, "b": 5.986, "c": 10.253}, "sites": [["Sc", "2a", 0, 0, 0], ["Sc", "2b", 0.5, 0, 0.3265], ["In", "2a", 0, 0, 0.5014], ["Al", "2b", 0.5, 0, 0.8222], ["Al", "4d", 0, 0.2346, 0.7449], ["Al", "4e", 0.5, 0.2394, 0.5892]], "relaxed_in": "r²SCAN", "starting_structure": "a calculated one from the Open Quantum Materials Database"}, "values": {"sites": {"Sc1": {"Vzz_1e21_V_per_m2": 1.05, "asymmetry": 0.44, "isotope": "45Sc", "quadrupole_coupling_size_MHz": 5.57, "highest_NQR_line_MHz": 1.17}, "Sc2": {"Vzz_1e21_V_per_m2": 1.11, "asymmetry": 0.17, "isotope": "45Sc", "quadrupole_coupling_size_MHz": 5.88, "highest_NQR_line_MHz": 1.26}, "In": {"Vzz_1e21_V_per_m2": -3.56, "asymmetry": 0.04, "isotope": "115In", "quadrupole_coupling_size_MHz": 66.5, "highest_NQR_line_MHz": 11.1}, "Al1": {"Vzz_1e21_V_per_m2": -0.5, "asymmetry": 0.32, "Vzz_axis": "along b (towards a neighbouring Sc)", "isotope": "27Al", "quadrupole_coupling_size_MHz": 1.78, "highest_NQR_line_MHz": 0.522}, "Al2": {"Vzz_1e21_V_per_m2": 0.87, "asymmetry": 0.81, "Vzz_axis": "at 43° to its shortest bond (to Al)", "isotope": "27Al", "quadrupole_coupling_size_MHz": 3.08, "highest_NQR_line_MHz": 0.841}, "Al3": {"Vzz_1e21_V_per_m2": -0.67, "asymmetry": 0.46, "Vzz_axis": "towards a neighbouring Sc", "isotope": "27Al", "quadrupole_coupling_size_MHz": 2.37, "highest_NQR_line_MHz": 0.685}}}, "ground_state": {"method": "r²SCAN", "program": "dft", "energy_above_hull_meV_per_atom": 97, "magnetic_order": "none"}, "notes_on_the_results": {"notes": ["By Löwdin's projections, Al1's p orbital along the axis of Vzz holds 0.78 electrons, and the two across it 0.73 each on average; Al2's p orbital along the axis of Vzz holds 0.70 electrons, and the two across it 0.76 each on average; Al3's p orbital along the axis of Vzz holds 0.78 electrons, and the two across it 0.72 each on average. These counts move charge from anions to cations, so they compare only between sites with like neighbours, and to about 0.03 electron. In our tests an imbalance of under 0.2 electron followed the gradient poorly.", "At Sc1, Sc2 and In, a coarser mesh of k-points may change the gradient by up to a quarter, or by 0.04 × 10²¹ V/m² where it is small.", "Where the asymmetry is near 1, Vzz's sign and axis say little."]}, "run_times": {"this_property": ["r²SCAN single point with electric field gradients, 2 runs (8 atoms): 10 s (1,280 k-points) and 18 s (2,808 k-points) on 16 vCPUs (AMD EPYC).", "r²SCAN single point (8 atoms, 576 k-points): 19 s on 4 vCPUs (AMD EPYC).", "Together these used 8.7 vCPU-minutes."]}}